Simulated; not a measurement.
{"material": "amorphous Hf₆₇Zr₂₅Zn₈ oxide", "family": "optical oxide films and glasses", "design": {"base": "Hf", "second": "Zn", "second_percent": 8, "third": "Zr", "third_percent": 25, "fourth": null, "fourth_percent": 0}, "nominal_atomic_percent": {"Hf": 22.95, "O": 65.75, "Zn": 2.74, "Zr": 8.56}, "method": "One cell of this glass, which learned potentials quenched from the melt and DFT then relaxed. One cell's values scatter about the glass's. Springs kept the hot anions from pairing. So fast a quench leaves more disorder than a real glass has, and the composition may really crystallise or unmix. VASP then calculated the cells in r²SCAN+rVV10 at one k-point, without spin. A learned potential proposes how the ions follow a strain or a field, and directions in which it slides are pinned. That can leave one cell's modulus a fifth too high. The moduli are Voigt's averages, an upper bound. Neighbours are counted within 1.32 times the cation's usual distance to its three nearest anions, and their means are over the cations. The mean bond length averages each kind of bond's median. The formation energy is from the elements' crystals and molecules, with no correction. The electrons' responses are plain r²SCAN's. The spectrum is of independent electrons on a finer mesh, with the empty bands raised by HSE06's shift. Tauc's line is fitted where α is 30,000 to 200,000 per cm, and no gap is given where it ends well below the cells' lowest transitions. The index is at 633 nm, from ε∞ in a finite field, with that spectrum's dispersion.", "check_against_measurements": {"summary": "Against measurements on dense films and bulk glasses of oxides and oxynitrides, this method's mean error, and its root-mean-square error in a change, were: density 1% low and 5% (45 cases); Young's modulus 18% low and 21% (29 cases); index 1% high and 3% (34 cases); dielectric constant κ 3% low and 37% (76 cases); Tauc gap 13% low and 23% (31 cases, and 1 with no value). Over amorphous materials of all sorts, they were 1% high and 2% for 50 bond lengths, and 1% high and 13% for 53 coordination numbers. No formation energy or thermal conductivity was compared.", "properties": {"density": {"bar": "met", "least_change_taken_as_resolved": "12%"}, "Young's modulus": {"bar": "missed, with an error in a change of 21% (23% among films), against a bar of 11% and 64% for predicting no change", "least_change_taken_as_resolved": "26%"}, "refractive index": {"bar": "missed, with an error in a change of 4.1% among films, against a bar of 3.5% and 19% for predicting no change", "least_change_taken_as_resolved": "7%"}, "dielectric constant κ": {"bar": "missed, with an error in a change of 37% (45% among films), against a bar of 15% and 90% for predicting no change", "least_change_taken_as_resolved": "57%"}, "Tauc gap": {"bar": "missed, with an error in a change of 23%, against a bar of 9% and 39% for predicting no change", "least_change_taken_as_resolved": "26%"}, "mean bond length": {"bar": "missed, with an error in a change of 2.7% among films, against a bar of 2% and 22% for predicting no change", "least_change_taken_as_resolved": "4%"}, "mean coordination number": {"bar": "missed, with an error in a change of 13% (15% among films), against a bar of 10% and 69% for predicting no change", "least_change_taken_as_resolved": "17%"}}}, "atoms_in_the_cell": {"Hf": 23, "O": 67, "Zn": 3, "Zr": 9}, "density_g_per_cm3": 8.079, "youngs_modulus_gpa": 126.736, "mean_coordination": 6.171, "mean_bond_length_angstrom": 2.101, "formation_energy_ev_per_atom": -3.57, "static_dielectric_constant": 20.054, "refractive_index": 2.098, "tauc_gap_ev": 5.119, "bulk_modulus_gpa": 95.104, "shear_modulus_gpa": 49.588, "electronic_dielectric_constant": 4.267, "hse06_gap_between_levels_at_gamma_ev": 5.06, "failures": [], "structure_from_the_learned_potential": {"cubic_cell_side_angstrom": 10.91, "positions_angstrom": {"Hf": [[7.949, 4.752, 0.273], [7.77, 6.663, 3.242], [2.909, 3.282, 2.113], [5.489, 0.468, 1.579], [0.51, 2.973, 10.387], [10.312, 1.675, 4.669], [4.457, 8.56, 9.867], [5.947, 3.554, 3.269], [7.325, 4.553, 6.106], [4.839, 2.657, 6.689], [7.058, 8.323, 6.036], [4.535, 8.596, 3.953], [6.916, 2.298, 9.507], [1.354, 10.351, 8.548], [3.668, 1.396, 9.834], [4.933, 6.373, 1.246], [8.649, 10.84, 7.475], [1.773, 8.992, 5.585], [1.802, 6.539, 8.27], [1.889, 5.889, 0.335], [2.578, 5.334, 4.826], [9.48, 4.65, 8.318], [10.821, 4.885, 2.824]], "O": [[2.523, 10.692, 6.702], [8.652, 7.214, 4.905], [3.45, 0.127, 0.837], [5.413, 1.688, 10.786], [10.722, 1.491, 0.658], [7.545, 10.806, 1.148], [1.699, 8.457, 7.61], [1.672, 4.77, 9.502], [8.082, 0.753, 9.122], [0.543, 5.812, 4.483], [1.599, 1.42, 9.051], [4.556, 0.887, 5.582], [4.525, 2.174, 2.478], [5.707, 8.882, 8.334], [10.59, 10.632, 7.684], [6.351, 4.866, 1.716], [0.623, 6.729, 1.674], [1.899, 1.5, 2.96], [3.572, 4.851, 0.982], [0.934, 7.25, 10.032], [0.998, 9.906, 10.517], [5.643, 10.274, 3.323], [9.994, 3.222, 3.496], [0.003, 8.35, 5.119], [8.07, 9.621, 4.635], [9.081, 8.37, 2.148], [3.867, 6.726, 8.582], [3.364, 7.353, 0.214], [6.772, 10.586, 6.465], [5.413, 1.336, 8.208], [5.887, 7.102, 10.387], [8.503, 8.825, 7.444], [6.627, 7.547, 1.823], [4.937, 8.858, 5.925], [7.916, 2.753, 0.329], [3.572, 10.353, 9.073], [6.903, 1.753, 2.848], [2.948, 9.932, 4.17], [0.949, 4.175, 1.154], [10.824, 3.165, 8.335], [8.98, 5.503, 1.939], [3.526, 2.887, 8.359], [8.759, 1.257, 5.841], [3.138, 3.045, 5.717], [7.017, 6.451, 6.996], [0.948, 2.065, 5.919], [9.287, 4.69, 6.275], [6.199, 4.346, 9.911], [7.288, 4.89, 4.138], [10.555, 6.402, 7.821], [6.401, 2.795, 5.289], [3.987, 7.202, 2.705], [4.242, 4.517, 3.733], [5.523, 9.596, 0.324], [6.206, 7.456, 4.349], [9.141, 8.519, 10.406], [9.802, 4.246, 10.377], [1.76, 4.09, 3.481], [0.525, 10.797, 4.691], [0.441, 9.715, 2.128], [8.15, 5.939, 9.411], [9.215, 0.525, 3.32], [2.849, 7.343, 5.086], [7.784, 3.476, 7.978], [2.411, 2.339, 0.303], [1.957, 5.122, 6.779], [5.418, 4.538, 7.078]], "Zn": [[8.832, 1.384, 1.482], [9.162, 7.57, 8.697], [10.228, 6.504, 5.809]], "Zr": [[4.797, 10.378, 7.212], [10.841, 8.369, 0.628], [1.483, 0.349, 1.277], [2.553, 0.994, 4.89], [7.174, 0.528, 4.485], [5.863, 5.901, 8.645], [1.751, 3.159, 7.439], [7.485, 8.92, 0.639], [9.928, 9.451, 3.741]]}}, "structure_relaxed_by_dft": {"cubic_cell_side_angstrom": 10.838, "positions_angstrom": {"Hf": [[7.923, 4.735, 0.271], [7.601, 6.644, 3.214], [2.894, 3.24, 2.107], [5.419, 0.427, 1.582], [0.518, 2.875, 10.253], [10.241, 1.691, 4.528], [4.349, 8.436, 9.887], [5.985, 3.479, 3.229], [7.294, 4.573, 6.048], [4.859, 2.659, 6.722], [7.043, 8.265, 6.036], [4.481, 8.447, 3.954], [6.91, 2.27, 9.493], [1.388, 10.308, 8.522], [3.649, 1.415, 9.786], [4.783, 6.264, 1.423], [8.702, 10.824, 7.376], [1.678, 9.113, 5.592], [1.817, 6.51, 8.048], [1.899, 5.788, 0.178], [2.634, 5.615, 4.504], [9.441, 4.593, 8.227], [10.759, 4.901, 2.71]], "O": [[2.617, 10.733, 6.689], [8.554, 7.22, 4.827], [3.382, 0.097, 0.897], [5.374, 1.704, 10.776], [10.661, 1.412, 0.583], [7.459, 10.697, 1.085], [1.77, 8.472, 7.594], [1.632, 4.706, 9.263], [8.2, 0.847, 9.04], [0.589, 6.016, 4.252], [1.616, 1.434, 8.967], [4.762, 0.829, 5.554], [4.465, 2.072, 2.587], [5.578, 8.613, 8.284], [10.651, 10.526, 7.467], [6.341, 4.913, 1.726], [0.612, 6.613, 1.515], [1.8, 1.56, 2.94], [3.561, 4.748, 0.859], [0.991, 7.215, 9.865], [0.967, 9.839, 10.449], [5.518, 10.166, 3.3], [9.895, 3.256, 3.383], [10.757, 8.379, 5.185], [7.88, 9.649, 4.593], [8.838, 8.26, 2.18], [3.79, 6.606, 8.713], [3.314, 7.342, 0.424], [6.778, 10.506, 6.66], [5.392, 1.307, 8.239], [5.841, 7.008, 10.506], [8.514, 8.796, 7.389], [6.201, 7.689, 2.103], [5.041, 8.936, 5.806], [7.845, 2.733, 0.417], [3.56, 10.257, 9.086], [6.873, 1.64, 2.904], [2.971, 9.893, 4.14], [0.958, 4.126, 1.064], [10.749, 3.093, 8.192], [8.895, 5.552, 1.892], [3.522, 2.903, 8.314], [8.68, 1.215, 5.688], [3.221, 2.874, 5.681], [7.07, 6.417, 7.024], [0.939, 2.157, 5.767], [9.262, 4.676, 6.176], [6.207, 4.286, 9.842], [7.322, 4.806, 4.071], [10.521, 6.348, 7.717], [6.347, 2.816, 5.252], [3.609, 6.861, 2.981], [4.257, 4.452, 3.56], [5.438, 9.54, 0.306], [6.038, 7.168, 4.515], [9.013, 8.42, 10.366], [9.73, 4.153, 10.266], [1.754, 4.147, 3.422], [0.618, 10.756, 4.687], [0.455, 9.466, 2.13], [8.117, 5.91, 9.363], [9.503, 0.464, 3.086], [2.861, 7.499, 5.266], [7.734, 3.451, 7.887], [2.399, 2.301, 0.3], [2.053, 5.137, 6.523], [5.4, 4.562, 7.054]], "Zn": [[8.78, 1.316, 1.462], [9.119, 7.515, 8.628], [10.182, 6.486, 5.689]], "Zr": [[4.794, 10.276, 7.262], [10.773, 8.264, 0.551], [1.415, 0.273, 1.352], [2.579, 1.03, 4.81], [6.713, 0.526, 4.651], [5.866, 5.896, 8.646], [1.767, 3.221, 7.3], [7.342, 8.793, 0.693], [9.766, 9.369, 3.715]]}}, "run_times": ["melt and quench on the learned potential PET-MAD-S 1.6, 6 runs (99 to 102 atoms): 4,271 to 7,307 s each on 4 vCPUs (AMD EPYC, Intel Xeon).", "r²SCAN+rVV10 relaxation in VASP, 6 runs (99 to 102 atoms): 439 to 1,579 s each on 16 vCPUs (AMD EPYC, Intel Xeon).", "r²SCAN response to a field in VASP, 4 runs (99 to 102 atoms): 1,212 to 2,510 s each on 16 vCPUs (AMD EPYC, Intel Xeon).", "r²SCAN+rVV10 force constants in VASP, 4 runs (99 to 102 atoms): 917 to 1,096 s each on 16 vCPUs (AMD EPYC, Intel Xeon).", "r²SCAN+rVV10 elastic constants in VASP, 6 runs (99 to 102 atoms): 1,376 to 2,802 s each on 16 vCPUs (AMD EPYC, Intel Xeon).", "HSE06 levels in VASP, 4 runs (99 to 102 atoms): 227 to 376 s each on 16 vCPUs (AMD EPYC).", "r²SCAN optical spectrum in VASP, 4 runs (99 to 102 atoms): 839 to 1,146 s each on 16 vCPUs (AMD EPYC)."]}